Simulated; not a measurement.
{"material": "ScB₂ on Ga₂AsP(110)", "family": "metallic compounds on III–V and II–VI semiconductors", "design": {"semiconductor": "Ga2AsP", "face": "(110)", "contact": "ScB2"}, "name": "ScB₂ on Ga₂AsP(110)", "semiconductor": "Ga2AsP", "semiconductor_face": "(110)", "contact": "ScB2", "contact_structure": "relaxed from COD 1510831", "contact_space_group": "P6/mmm", "spin": "none, so any magnetic order is left out", "terminating_element": null, "segregated_element": null, "method": "Periodic cells of alternating semiconductor and contact, each with two interfaces and its own orientation of the contact, which takes the strain. The learned potential PET-MAD chose each cell's endings and arrangement. Our DFT code then relaxed all but the semiconductor's middle in r²SCAN (PAW, 480 eV). A barrier joins r²SCAN's Fermi level to the bulk's HSE06 band edges through the electrostatic potential in that middle, with spin–orbit coupling in the valence edge. It and the interface energy are means of the cell's two interfaces. The interface energy is against the bulk semiconductor and the strained contact, whose strain energy is the learned potential's, at the chemical potentials given, which are in the middle of any range that is left free, and against the pure element for any added atoms. That with no reservoir has each cell at the potentials that favour it least, of those that the two crystals allow with the difference between the two mixed elements held as given. A relaxation has settled once its forces are under 0.12 eV/Å and the next step promises under 0.03 eV, or once they are under 0.35 eV/Å and two steps have gained under 0.03 eV.", "check_against_measurements": {"summary": "This method failed its comparison with measurements on such contacts. Against 47 published barriers of cleanly laid contacts on III–V crystals, nearly all pure metals and two on an antimony-covered face, it was 0.30 eV off (root mean square), and 0.19 eV too low on average. The difference between two contacts on one crystal was 0.22 eV off, which is worse than the 0.17 eV of predicting none, though the difference between two semiconductors under one metal did beat that. These compounds, the ordered alloys and interface energies are unchecked. So these values are this method's, and aren't known to be a real contact's.", "properties": {}}, "notes": ["with one cell, the barrier is that of the arrangement found, and another search could give a different one", "arsenic's chemical potential is against its layers as r²SCAN relaxed them, which lie much further apart than in grey arsenic", "every interface is clean and at 0 K; the search lets the outer 3 to 4 Å of each crystal mix, which for a reactive metal can take up most or all of the contact, as that may be only 11 Å thick", "the search is short and can miss the lowest arrangement, and the barriers have no image lowering or band bending", "the k-mesh is shifted to leave out the zone's centre, so states at a band's very edge aren't sampled; a negative barrier means that the Fermi level lies in the band, and its size is rough", "VASP supplied the band edges' small steps from the k-mesh to the true extrema, and the spin–orbit shift", "the two mixed elements' chemical potentials differ as the energies of formation of GaAs and GaP do, or as nearly as the contact allows", "Ga₂AsP is an ordered crystal, which stands for the alloy with equal parts"], "electron_barrier_eV": 0.92, "hole_barrier_eV": 0.89, "hse06_band_gap_eV": 1.81, "interface_energy_J_per_m2": 0.88, "interface_energy_with_no_reservoir_J_per_m2": 2.14, "values_are": "means over the cells", "cells_without_a_result": 0, "barrier_standard_error_eV": 0.14, "barrier_standard_error_is": "from the 0.14 eV by which such a contact's cells usually scatter", "chemical_potentials_against_the_elements_eV": {"Ga": -0.44, "As": -0.44, "P": -0.59, "Sc": -1.37, "B": -0.69}, "cells": [{"contact_face": "(0001)", "contact_strains_percent": [2.2, 0.1], "area_angstrom2": 87.4, "formula": "As28B80Ga52P24Sc50", "electron_barrier_eV": 0.92, "hole_barrier_eV": 0.89, "interface_energy_J_per_m2": 0.88, "k_mesh": [6, 2, 1], "largest_force_eV_per_angstrom": 0.092, "relaxation_settled": true, "thickest_mixed_layer_angstrom": 0.0, "contact_atoms": 130, "contact_atoms_over_3.6_angstrom_from_the_semiconductors": 110, "structure_from_the_learned_potential": {"lattice_angstrom": [[0.0, 5.561, 0.0], [-15.722, 0.0, 0.0], [7.084, -2.789, 42.271]], "species": ["B", "B", "B", "B", "B", "B", "B", "B", "B", "B", "B", "B", "B", "B", "B", "B", "B", "B", "B", "B", "Sc", "Sc", "Sc", "Sc", "Sc", "Sc", "Sc", "Sc", "Sc", "Sc", "As", "As", "As", "Ga", "Ga", "As", "Ga", "Ga", "P", "P", "Ga", "Ga", "Ga", "P", "P", "Ga", "Ga", "Ga", "Ga", "Ga", "As", "As", "As", "As", "Ga", "P", "Ga", "P", "Ga", "P", "Ga", "P", "As", "Ga", "As", "Ga", "As", "Ga", "As", "Ga", "Ga", "P", "Ga", "P", "Ga", "P", "Ga", "P", "As", "Ga", "As", "Ga", "As", "Ga", "As", "Ga", "Ga", "P", "Ga", "P", "Ga", "P", "Ga", "P", "As", "Ga", "As", "Ga", "As", "Ga", "As", "Ga", "Ga", "P", "Ga", "P", "Ga", "P", "Ga", "P", "As", "As", "As", "As", "Ga", "Ga", "Ga", "Ga", "Ga", "P", "P", "Ga", "Ga", "Ga", "P", "P", "Ga", "Ga", "As", "Ga", "Ga", "As", "As", "As", "Sc", "Sc", "Sc", "Sc", "Sc", "Sc", "Sc", "Sc", "Sc", "Sc", "B", "B", "B", "B", "B", "B", "B", "B", "B", "B", "B", "B", "B", "B", "B", "B", "B", "B", "B", "B", "Sc", "Sc", "Sc", "Sc", "Sc", "Sc", "Sc", "Sc", "Sc", "Sc", "B", "B", "B", "B", "B", "B", "B", "B", "B", "B", "B", "B", "B", "B", "B", "B", "B", "B", "B", "B", "Sc", "Sc", "Sc", "Sc", "Sc", "Sc", "Sc", "Sc", "Sc", "Sc", "B", "B", "B", "B", "B", "B", "B", "B", "B", "B", "B", "B", "B", "B", "B", "B", "B", "B", "B", "B", "Sc", "Sc", "Sc", "Sc", "Sc", "Sc", "Sc", "Sc", "Sc", "Sc"], "cartesian_positions_angstrom": [[-14.137, 2.328, -15.846], [-1.553, 2.33, -15.845], [-4.699, 4.262, -15.844], [-10.99, 4.26, -15.843], [-10.974, 2.372, -15.83], [-6.28, 1.479, -15.828], [-9.41, 1.478, -15.828], [-7.845, 4.281, -15.829], [-4.718, 2.375, -15.829], [-12.567, 5.151, -15.818], [-3.125, 5.153, -15.818], [-3.121, 1.417, -15.816], [-12.568, 1.415, -15.814], [-1.543, 4.217, -15.803], [-9.411, 5.198, -15.798], [-6.283, 5.199, -15.797], [-7.846, 2.407, -15.796], [-14.145, 4.216, -15.801], [-15.707, 5.119, -15.799], [-15.705, 1.399, -15.787], [-3.137, 3.262, -14.217], [-12.553, 3.26, -14.216], [-9.443, 3.381, -14.156], [-6.248, 3.383, -14.154], [-15.706, 3.201, -14.109], [-4.712, 0.55, -14.092], [-10.977, 0.549, -14.092], [-7.844, 0.591, -14.041], [-1.556, 0.493, -14.041], [-14.133, 0.489, -14.038], [-7.851, 4.08, -11.991], [-3.985, 4.324, -11.982], [-11.724, 4.33, -11.98], [-13.84, 2.665, -11.869], [-1.86, 2.662, -11.867], [0.006, 4.574, -11.907], [-5.881, 2.271, -11.808], [-9.819, 2.281, -11.804], [-13.742, 1.478, -9.818], [-1.965, 1.476, -9.817], [-7.853, 5.478, -9.91], [-3.901, 5.6, -9.87], [-11.808, 5.603, -9.868], [-9.808, 1.302, -9.726], [-5.898, 1.301, -9.728], [0.008, 5.718, -9.785], [-5.886, 2.722, -7.818], [-9.822, 2.723, -7.817], [-13.75, 2.761, -7.824], [-1.959, 2.76, -7.824], [-3.92, 4.169, -7.892], [-11.788, 4.171, -7.892], [-7.854, 4.133, -7.883], [-15.715, 4.198, -7.878], [-11.792, 0.038, -5.901], [-13.755, 1.388, -5.892], [-7.858, 0.032, -5.908], [-9.827, 1.373, -5.88], [-3.925, 0.037, -5.901], [-5.89, 1.373, -5.88], [0.003, 0.048, -5.888], [-1.962, 1.387, -5.892], [-11.791, 4.171, -3.931], [-13.756, 2.732, -3.931], [-7.861, 4.171, -3.931], [-9.826, 2.732, -3.931], [-3.93, 4.171, -3.931], [-5.896, 2.732, -3.931], [0.0, 4.171, -3.931], [-1.965, 2.732, -3.931], [-11.791, 0.049, -1.965], [-13.756, 1.39, -1.965], [-7.861, 0.049, -1.965], [-9.826, 1.39, -1.965], [-3.93, 0.049, -1.965], [-5.896, 1.39, -1.965], [0.0, 0.049, -1.965], [-1.965, 1.39, -1.965], [-11.791, 4.171, 0.0], [-13.756, 2.732, 0.0], [-7.861, 4.171, 0.0], [-9.826, 2.732, 0.0], [-3.93, 4.171, 0.0], [-5.896, 2.732, 0.0], [0.0, 4.171, 0.0], [-1.965, 2.732, 0.0], [-11.791, 0.049, 1.965], [-13.756, 1.39, 1.965], [-7.861, 0.049, 1.965], [-9.826, 1.39, 1.965], [-3.93, 0.049, 1.965], [-5.896, 1.39, 1.965], [0.0, 0.049, 1.965], [-1.965, 1.39, 1.965], [-11.791, 4.171, 3.931], [-13.756, 2.732, 3.931], [-7.861, 4.171, 3.931], [-9.826, 2.732, 3.931], [-3.93, 4.171, 3.931], [-5.896, 2.732, 3.931], [0.0, 4.171, 3.931], [-1.965, 2.732, 3.931], [-11.794, 0.027, 5.912], [-13.762, 1.369, 5.876], [-7.86, 0.032, 5.906], [-9.826, 1.368, 5.876], [-3.934, 0.043, 5.892], [-5.898, 1.382, 5.888], [-0.006, 0.033, 5.904], [-1.969, 1.383, 5.888], [-3.935, 4.188, 7.877], [-11.795, 4.122, 7.886], [-15.732, 4.161, 7.891], [-7.858, 4.157, 7.892], [-1.971, 2.752, 7.82], [-5.898, 2.748, 7.822], [-13.764, 2.715, 7.815], [-9.825, 2.713, 7.815], [-3.935, 5.707, 9.785], [-9.841, 1.287, 9.724], [-13.752, 1.296, 9.727], [-0.031, 5.599, 9.862], [-7.843, 5.585, 9.873], [-11.798, 5.469, 9.913], [-5.908, 1.46, 9.814], [-1.965, 1.47, 9.816], [-9.83, 2.25, 11.806], [-13.773, 2.27, 11.808], [-3.938, 4.564, 11.909], [-5.8, 2.646, 11.863], [-2.06, 2.66, 11.866], [-15.677, 4.34, 11.982], [-7.929, 4.304, 11.987], [-11.795, 4.063, 11.994], [-2.335, 0.475, 14.034], [-5.484, 0.48, 14.042], [-11.77, 0.574, 14.049], [-8.639, 0.536, 14.099], [-14.903, 0.535, 14.098], [-3.912, 3.189, 14.111], [-10.174, 3.368, 14.152], [-13.366, 3.364, 14.161], [-0.752, 3.242, 14.213], [-7.065, 3.249, 14.219], [-3.906, 1.388, 15.78], [-10.206, 5.184, 15.796], [-2.346, 4.205, 15.791], [-11.769, 2.392, 15.796], [-3.909, 5.109, 15.793], [-13.334, 5.184, 15.797], [-5.468, 4.206, 15.797], [-0.77, 1.402, 15.808], [-7.046, 1.404, 15.813], [-7.051, 5.141, 15.814], [-0.769, 5.138, 15.813], [-8.643, 2.361, 15.827], [-11.768, 4.266, 15.825], [-13.333, 1.464, 15.827], [-10.204, 1.465, 15.828], [-14.898, 2.359, 15.829], [-14.914, 4.247, 15.836], [-8.625, 4.248, 15.839], [-2.34, 2.316, 15.84], [-5.478, 2.317, 15.841], [-14.911, 0.518, 17.609], [-13.338, 3.308, 17.609], [-2.338, 0.497, 17.6], [-0.765, 3.287, 17.606], [-5.476, 0.496, 17.602], [-3.907, 3.276, 17.599], [-8.626, 0.518, 17.61], [-7.05, 3.287, 17.608], [-11.768, 0.532, 17.606], [-10.199, 3.308, 17.609], [-13.338, 1.448, 19.367], [-11.766, 4.229, 19.367], [-0.762, 1.439, 19.362], [-14.911, 4.225, 19.365], [-3.905, 1.434, 19.36], [-2.334, 4.216, 19.36], [-7.048, 1.436, 19.363], [-5.476, 4.214, 19.361], [-10.194, 1.446, 19.368], [-8.621, 4.222, 19.366], [-13.338, 5.151, 19.365], [-11.767, 2.37, 19.365], [-0.763, 5.143, 19.364], [-14.911, 2.366, 19.364], [-3.906, 5.136, 19.364], [-2.335, 2.357, 19.364], [-7.05, 5.14, 19.365], [-5.478, 2.355, 19.364], [-10.196, 5.149, 19.366], [-8.624, 2.363, 19.365], [-14.912, 0.519, 21.136], [-13.339, 3.299, 21.137], [-2.335, 0.514, 21.135], [-0.763, 3.297, 21.134], [-5.478, 0.509, 21.136], [-3.907, 3.292, 21.135], [-8.622, 0.511, 21.138], [-7.05, 3.29, 21.136], [-11.767, 0.517, 21.138], [-10.194, 3.294, 21.138], [-13.337, 1.446, 22.904], [-11.764, 4.221, 22.906], [-0.761, 1.45, 22.902], [-14.911, 4.23, 22.901], [-3.905, 1.442, 22.902], [-2.332, 4.228, 22.9], [-7.05, 1.434, 22.906], [-5.478, 4.218, 22.904], [-10.192, 1.436, 22.907], [-8.62, 4.215, 22.907], [-13.34, 5.149, 22.906], [-11.766, 2.364, 22.905], [-0.762, 5.152, 22.905], [-14.912, 2.372, 22.905], [-3.905, 5.145, 22.904], [-2.333, 2.37, 22.904], [-7.05, 5.137, 22.904], [-5.478, 2.36, 22.904], [-10.194, 5.139, 22.905], [-8.622, 2.356, 22.904], [-14.914, 0.532, 24.665], [-13.341, 3.304, 24.665], [-2.332, 0.531, 24.665], [-0.762, 3.317, 24.67], [-5.48, 0.508, 24.665], [-3.905, 3.301, 24.664], [-8.622, 0.497, 24.672], [-7.054, 3.278, 24.671], [-11.765, 0.51, 24.665], [-10.191, 3.28, 24.671]]}, "structure_relaxed_in_r2scan": {"lattice_angstrom": [[0.0, 5.561, 0.0], [-15.722, 0.0, 0.0], [7.082, -2.788, 42.205]], "species": ["B", "B", "B", "B", "B", "B", "B", "B", "B", "B", "B", "B", "B", "B", "B", "B", "B", "B", "B", "B", "Sc", "Sc", "Sc", "Sc", "Sc", "Sc", "Sc", "Sc", "Sc", "Sc", "As", "As", "As", "Ga", "Ga", "As", "Ga", "Ga", "P", "P", "Ga", "Ga", "Ga", "P", "P", "Ga", "Ga", "Ga", "Ga", "Ga", "As", "As", "As", "As", "Ga", "P", "Ga", "P", "Ga", "P", "Ga", "P", "As", "Ga", "As", "Ga", "As", "Ga", "As", "Ga", "Ga", "P", "Ga", "P", "Ga", "P", "Ga", "P", "As", "Ga", "As", "Ga", "As", "Ga", "As", "Ga", "Ga", "P", "Ga", "P", "Ga", "P", "Ga", "P", "As", "Ga", "As", "Ga", "As", "Ga", "As", "Ga", "Ga", "P", "Ga", "P", "Ga", "P", "Ga", "P", "As", "As", "As", "As", "Ga", "Ga", "Ga", "Ga", "Ga", "P", "P", "Ga", "Ga", "Ga", "P", "P", "Ga", "Ga", "As", "Ga", "Ga", "As", "As", "As", "Sc", "Sc", "Sc", "Sc", "Sc", "Sc", "Sc", "Sc", "Sc", "Sc", "B", "B", "B", "B", "B", "B", "B", "B", "B", "B", "B", "B", "B", "B", "B", "B", "B", "B", "B", "B", "Sc", "Sc", "Sc", "Sc", "Sc", "Sc", "Sc", "Sc", "Sc", "Sc", "B", "B", "B", "B", "B", "B", "B", "B", "B", "B", "B", "B", "B", "B", "B", "B", "B", "B", "B", "B", "Sc", "Sc", "Sc", "Sc", "Sc", "Sc", "Sc", "Sc", "Sc", "Sc", "B", "B", "B", "B", "B", "B", "B", "B", "B", "B", "B", "B", "B", "B", "B", "B", "B", "B", "B", "B", "Sc", "Sc", "Sc", "Sc", "Sc", "Sc", "Sc", "Sc", "Sc", "Sc"], "cartesian_positions_angstrom": [[-14.13, 2.337, -15.817], [-1.558, 2.338, -15.817], [-4.695, 4.255, -15.826], [-10.994, 4.255, -15.824], [-10.978, 2.361, -15.818], [-6.278, 1.469, -15.807], [-9.411, 1.468, -15.808], [-7.845, 4.26, -15.829], [-4.71, 2.361, -15.815], [-12.559, 5.146, -15.793], [-3.128, 5.147, -15.792], [-3.123, 1.434, -15.786], [-12.567, 1.433, -15.786], [-1.552, 4.223, -15.79], [-9.41, 5.179, -15.791], [-6.277, 5.18, -15.79], [-7.844, 2.381, -15.81], [-14.135, 4.223, -15.789], [-15.704, 5.127, -15.788], [-15.705, 1.418, -15.769], [-3.151, 3.273, -14.223], [-12.537, 3.27, -14.222], [-9.42, 3.362, -14.205], [-6.27, 3.363, -14.203], [-15.705, 3.22, -14.162], [-4.718, 0.536, -14.108], [-10.971, 0.535, -14.108], [-7.843, 0.551, -14.097], [-1.543, 0.494, -14.069], [-14.142, 0.493, -14.068], [-7.856, 4.107, -11.98], [-3.979, 4.313, -11.958], [-11.739, 4.328, -11.958], [-13.842, 2.649, -11.871], [-1.868, 2.641, -11.87], [0.002, 4.528, -11.906], [-5.872, 2.334, -11.808], [-9.844, 2.34, -11.81], [-13.747, 1.467, -9.808], [-1.968, 1.463, -9.806], [-7.857, 5.497, -9.91], [-3.903, 5.605, -9.866], [-11.811, 5.609, -9.863], [-9.814, 1.314, -9.732], [-5.9, 1.311, -9.73], [0.004, 5.713, -9.796], [-5.89, 2.719, -7.831], [-9.825, 2.719, -7.831], [-13.751, 2.756, -7.833], [-1.965, 2.755, -7.833], [-3.927, 4.172, -7.881], [-11.788, 4.173, -7.881], [-7.858, 4.139, -7.878], [-15.718, 4.194, -7.878], [-11.791, 0.045, -5.906], [-13.756, 1.392, -5.889], [-7.859, 0.038, -5.914], [-9.826, 1.381, -5.878], [-3.927, 0.045, -5.907], [-5.893, 1.381, -5.878], [0.002, 0.05, -5.899], [-1.962, 1.392, -5.888], [-11.791, 4.171, -3.931], [-13.756, 2.732, -3.931], [-7.861, 4.171, -3.931], [-9.826, 2.732, -3.931], [-3.93, 4.171, -3.931], [-5.896, 2.732, -3.931], [0.0, 4.171, -3.931], [-1.965, 2.732, -3.931], [-11.791, 0.049, -1.965], [-13.756, 1.39, -1.965], [-7.861, 0.049, -1.965], [-9.826, 1.39, -1.965], [-3.93, 0.049, -1.965], [-5.896, 1.39, -1.965], [0.0, 0.049, -1.965], [-1.965, 1.39, -1.965], [-11.791, 4.171, 0.0], [-13.756, 2.732, 0.0], [-7.861, 4.171, 0.0], [-9.826, 2.732, 0.0], [-3.93, 4.171, 0.0], [-5.896, 2.732, 0.0], [0.0, 4.171, 0.0], [-1.965, 2.732, 0.0], [-11.791, 0.049, 1.965], [-13.756, 1.39, 1.965], [-7.861, 0.049, 1.965], [-9.826, 1.39, 1.965], [-3.93, 0.049, 1.965], [-5.896, 1.39, 1.965], [0.0, 0.049, 1.965], [-1.965, 1.39, 1.965], [-11.791, 4.171, 3.931], [-13.756, 2.732, 3.931], [-7.861, 4.171, 3.931], [-9.826, 2.732, 3.931], [-3.93, 4.171, 3.931], [-5.896, 2.732, 3.931], [0.0, 4.171, 3.931], [-1.965, 2.732, 3.931], [-11.793, 0.036, 5.917], [-13.759, 1.379, 5.88], [-7.861, 0.042, 5.91], [-9.826, 1.379, 5.88], [-3.932, 0.048, 5.902], [-5.896, 1.391, 5.89], [-0.003, 0.043, 5.909], [-1.968, 1.391, 5.89], [-3.933, 4.189, 7.882], [-11.794, 4.135, 7.884], [-15.724, 4.169, 7.885], [-7.863, 4.167, 7.886], [-1.965, 2.752, 7.837], [-5.901, 2.749, 7.839], [-13.761, 2.715, 7.836], [-9.826, 2.713, 7.837], [-3.932, 5.706, 9.804], [-9.837, 1.304, 9.739], [-13.753, 1.313, 9.742], [-0.029, 5.606, 9.868], [-7.84, 5.595, 9.875], [-11.797, 5.492, 9.918], [-5.904, 1.456, 9.814], [-1.964, 1.464, 9.814], [-9.81, 2.327, 11.818], [-13.792, 2.341, 11.821], [-3.933, 4.522, 11.916], [-5.801, 2.633, 11.879], [-2.055, 2.643, 11.881], [-15.679, 4.326, 11.966], [-7.914, 4.302, 11.97], [-11.792, 4.099, 11.991], [-2.347, 0.482, 14.082], [-5.471, 0.486, 14.086], [-11.766, 0.54, 14.113], [-8.644, 0.526, 14.125], [-14.896, 0.524, 14.125], [-3.91, 3.211, 14.175], [-10.193, 3.354, 14.22], [-13.342, 3.348, 14.223], [-0.739, 3.258, 14.234], [-7.074, 3.266, 14.239], [-3.908, 1.409, 15.785], [-10.201, 5.17, 15.808], [-2.339, 4.211, 15.806], [-11.767, 2.371, 15.827], [-3.907, 5.117, 15.804], [-13.334, 5.168, 15.807], [-5.477, 4.215, 15.807], [-0.769, 1.423, 15.803], [-7.047, 1.426, 15.803], [-7.052, 5.138, 15.81], [-0.762, 5.135, 15.808], [-8.634, 2.353, 15.834], [-11.768, 4.25, 15.847], [-13.335, 1.458, 15.825], [-10.202, 1.46, 15.826], [-14.902, 2.351, 15.832], [-14.918, 4.243, 15.843], [-8.619, 4.246, 15.841], [-2.333, 2.33, 15.832], [-5.482, 2.329, 15.834], [-14.911, 0.517, 17.61], [-13.341, 3.306, 17.611], [-2.338, 0.497, 17.604], [-0.765, 3.282, 17.605], [-5.477, 0.498, 17.604], [-3.908, 3.272, 17.598], [-8.624, 0.518, 17.611], [-7.05, 3.284, 17.608], [-11.768, 0.529, 17.616], [-10.194, 3.308, 17.612], [-13.341, 1.456, 19.358], [-11.767, 4.234, 19.366], [-0.764, 1.45, 19.346], [-14.913, 4.232, 19.358], [-3.907, 1.444, 19.345], [-2.336, 4.224, 19.351], [-7.05, 1.447, 19.352], [-5.479, 4.222, 19.354], [-10.194, 1.455, 19.361], [-8.623, 4.23, 19.36], [-13.339, 5.139, 19.354], [-11.767, 2.363, 19.356], [-0.764, 5.133, 19.355], [-14.912, 2.359, 19.356], [-3.908, 5.128, 19.346], [-2.336, 2.352, 19.358], [-7.051, 5.131, 19.35], [-5.479, 2.351, 19.361], [-10.194, 5.137, 19.353], [-8.622, 2.356, 19.36], [-14.912, 0.516, 21.112], [-13.34, 3.296, 21.118], [-2.336, 0.513, 21.108], [-0.763, 3.295, 21.115], [-5.478, 0.508, 21.111], [-3.908, 3.289, 21.114], [-8.621, 0.509, 21.116], [-7.052, 3.289, 21.118], [-11.767, 0.514, 21.114], [-10.193, 3.294, 21.121], [-13.339, 1.452, 22.87], [-11.766, 4.231, 22.883], [-0.763, 1.454, 22.863], [-14.911, 4.238, 22.871], [-3.908, 1.45, 22.869], [-2.336, 4.236, 22.868], [-7.051, 1.442, 22.875], [-5.48, 4.228, 22.878], [-10.194, 1.444, 22.878], [-8.623, 4.226, 22.884], [-13.339, 5.141, 22.873], [-11.766, 2.354, 22.874], [-0.763, 5.145, 22.873], [-14.912, 2.36, 22.875], [-3.907, 5.137, 22.868], [-2.335, 2.358, 22.876], [-7.05, 5.132, 22.867], [-5.478, 2.351, 22.878], [-10.194, 5.134, 22.87], [-8.621, 2.348, 22.882], [-14.911, 0.528, 24.616], [-13.341, 3.3, 24.617], [-2.336, 0.528, 24.615], [-0.761, 3.311, 24.611], [-5.48, 0.504, 24.619], [-3.905, 3.3, 24.616], [-8.622, 0.493, 24.628], [-7.053, 3.279, 24.622], [-11.765, 0.504, 24.621], [-10.191, 3.28, 24.623]]}}], "notes_on_the_results": {"notes": ["the search could add or remove atoms at the chemical potentials given, as if from a reservoir, and the interface energy includes what that gained; had the two crystals been their only source, with pure elements left over or the alloy's proportions shifted, the same cells would give 2.14 J/m², or less if those elements reacted in turn"]}, "run_times": ["structure search with the learned potential PET-MAD, 7 runs (173 to 250 atoms): 466 to 1,215 s each on 16 vCPUs (AMD EPYC, Intel Xeon).", "r²SCAN relaxation in our DFT code (234 atoms): 340 s on 16 vCPUs (AMD EPYC).", "r²SCAN single point in our DFT code (234 atoms): 557 s on 60 vCPUs (AMD EPYC)."]}